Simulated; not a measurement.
{"formula": "TlSrMoF6", "space_group": "P-31c", "property": "relaxed structure and formation energy", "method": {"name": "r²SCAN+U (U = 2.7 eV on Mo)", "program": "our DFT code", "known_error": "On oxides and halides with a U in our tests, it missed measured formation enthalpies by 0.03 eV per atom and volumes by 1% on average. Its competing phases and elements may have used any of our builds. Put on one zero, their energies agreed within 0.13 meV per atom in nine of ten, but about one magnetic run in fifty ended in another state."}, "notes": ["A learned potential took the relaxation's first steps, and DFT finished it. No distortion of lower symmetry was looked for, except any that an order of spins or orbitals brings, so the crystal may be unstable against one.", "The values with spin–orbit coupling rest on a further run, with no atom moved and the spins started along c. All the others leave it out. In our tests on six compounds, our DFT code and VASP differed by 0.01 eV per atom on average in the coupling's effect on the formation energy.", "The hull is built from a list of measured and predicted phases of these elements, in the same method. Most of those were relaxed by a learned potential and then loosely by DFT, which in a few left the potential's cell as it was.", "The energies of the metals with a U, and of O₂, F₂ and Cl₂, each have a shift that is fitted to measured formation enthalpies.", "In our tests on fluorides of Cr and Co, the method favoured the metal's higher valence by about 0.2 eV per metal atom, which bears on the energy above the hull.", "Our list of phases has no other structure of this formula, so none was compared.", "The gap in r²SCAN+U may be too narrow, but a U on Mo or W can also open a gap in a crystal that is really a metal.", "r²SCAN+U can choose the wrong magnetic order, or give one to a crystal that really has none."], "caution": "Some of these results are doubtful; see the notes after them.", "values": {"formation_energy_eV_per_atom": -3.042, "energy_above_hull_meV_per_atom": 66, "band_gap_eV": 3.91, "gap_is_direct": false, "least_direct_gap_eV": 4.06, "density_g_per_cm3": 4.77, "volume_Å3_per_atom": 19.42, "magnetic_order": "ferromagnetic", "kind_of_order_is_decided_in_this_method": false, "net_moment_μB_per_formula_unit": 3.0, "formation_energy_with_spin_orbit_eV_per_atom": -3.019, "band_gap_with_spin_orbit_eV": 3.67, "dimensions_of_bonding": 3, "is_polar": false, "nearest_neighbours_Å": {"Mo–F": 2.07, "Sr–F": 2.43, "Tl–F": 2.77}, "neighbours": {"Tl": "6 F at 2.77 Å [TlF₆ octahedron]", "Sr": "6 F at 2.43 Å", "Mo": "6 F at 2.07 Å [MoF₆ octahedron, angles 82 to 95°]", "F": "1 Mo at 2.07 Å, 1 Sr at 2.43 Å and 1 Tl at 2.77 Å"}, "shortest_distances_of_other_pairs_Å": {"Sr–Mo": 3.58}, "lowest_mixture_of_other_formulas": [{"formula": "Tl2MoF5", "space_group": "C2/c", "share_of_atoms": 0.444, "formation_energy_eV_per_atom": -2.404, "structure_is_from": "Alexandria"}, {"formula": "SrF2", "space_group": "Fm-3m", "share_of_atoms": 0.333, "formation_energy_eV_per_atom": -4.254, "structure_is_from": "the Materials Project"}, {"formula": "MoF3", "space_group": "R-3c", "share_of_atoms": 0.222, "formation_energy_eV_per_atom": -2.795, "structure_is_from": "the Materials Project"}], "energy_above_that_mixture_meV_per_atom": 66}, "structure": {"cell": {"a": 6.209, "c": 10.471}, "sites": [["Tl", "2b", 0, 0, 0], ["Sr", "2c", "1/3", "2/3", 0.25], ["Mo", "2d", "2/3", "1/3", 0.25], ["F", "12i", 0.0422, 0.3916, 0.6453]], "relaxed_in": "r²SCAN+U (U = 2.7 eV on Mo)", "before_relaxation": {"source": "a calculated one from the Alexandria database", "space_group": "P-31c", "cell": {"a": 6.289, "c": 10.677}, "sites": [["Tl", "2b", 0, 0, 0], ["Sr", "2c", "1/3", "2/3", 0.25], ["Mo", "2d", "2/3", "1/3", 0.25], ["F", "12i", 0.0396, 0.3907, 0.6454]]}}, "notes_on_the_results": {"notes": ["The lowest orders that were compared lie within 1 meV per magnetic atom of each other, so in this method the crystal would order only below about 10 K, if at all, unless other pairs of spins couple more strongly.", "Through its 6 F, Tl shares corners with 6 Sr and 6 Mo. Through its 6 F, Sr shares edges with 3 Mo, and corners with 6 Tl. Through its 6 F, Mo shares edges with 3 Sr, and corners with 6 Tl.", "The formation energy is relative to hcp Tl, fcc Sr (ferromagnetic in r²SCAN, unlike the real metal; the moments lower that metal by about 8 meV per Sr atom), Mo's fitted energy and F₂'s fitted energy.", "The magnetic order is undecided, since the lowest states are too close to rank with confidence.", "The gap depends on the order: in r²SCAN+U and on the same k-points, another state, with opposed spins and no net moment, has a gap that is 0.16 eV wider.", "Occupations of the d shells' natural orbitals, out of 1 for each spin, with U = 2.7 eV on Mo: Mo, majority 0.99 × 2, 0.98, 0.23 × 2 and minority 0.20 × 2, 0.09 × 2, 0.08.", "The band gap is indirect, from a point near k = (0.65, −0.33, 0.27) to Γ. Both edges of the gap belong to the majority spin. The least direct gap within one spin lies at Γ. Here k is in the reciprocal axes of the conventional cell."]}, "run_times": {"relaxation_and_ground_state": ["The learned potential PET-MAD, first guess at the structure, which DFT may not use (18 atoms): 13 s on 4 vCPUs (AMD EPYC).", "Our DFT code, r²SCAN+U single point, 3 runs (18 atoms, 32 k-points, spin-polarised): from 16 s (light settings) to 27 s on 4 vCPUs (Intel Xeon), summing to 60 s.", "Our DFT code, r²SCAN+U single point, 4 runs (36 atoms, 16 k-points, spin-polarised, light settings): 9 to 23 s each on 16 vCPUs (Intel Xeon), summing to 65 s.", "Our DFT code, r²SCAN+U relaxation, 4 runs (18 atoms, spin-polarised): from 17 s (48 k-points, 2 steps) to 40 s (144 k-points, 2 steps) on 16 vCPUs (Intel Xeon), summing to 1.7 min.", "Our DFT code, r²SCAN+U single point (18 atoms, 32 k-points, light settings): 22 s on 4 vCPUs (Intel Xeon).", "Our DFT code, r²SCAN+U single point with band energies, 4 runs (18 atoms, spin-polarised): from 18 s (32 k-points, bands at 12 k-points) to 33 s (144 k-points, bands at 12 k-points) on 16 vCPUs (Intel Xeon), summing to 1.9 min.", "Our DFT code, r²SCAN+U+SOC single point with band energies, 2 runs (18 atoms, 32 k-points): 45 s (bands at 12 k-points) and 80 s (with a search for the band edges over many further k-points) on 16 vCPUs (Intel Xeon).", "Together these used 1.9 vCPU-hours."]}}